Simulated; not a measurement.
{"formula": "Tl2Zn(SO4)2·6H2O", "space_group": "P2_1/c", "property": "electric field gradients and quadrupole couplings", "method": {"name": "r²SCAN", "program": "dft", "known_error": "In our tests on 74 crystals, 83 quadrupole couplings of various elements lay typically 10% from the measured ones, and within 25% four times in five, though small ones can be far off."}, "notes": ["The gradients are for atoms at rest. Vzz is the tensor's principal value of largest size. A coupling is the size of eQVzz/h, for the isotope's tabulated quadrupole moment Q (Stone, IAEA, INDC(NDS)-0833, 2021). A site's number counts its element's sites in the structure's order.", "Spin–orbit coupling is left out, which can move the gradients at and beside Tl. In our tests it moved some heavy elements' by next to nothing, and Bi's in Bi₂Se₃ by over half.", "We haven't compared a gradient at Tl with measurement, so the known error doesn't cover it.", "Our tests had no ²H. Where water or a CH₃, NH₃ or NH₄ group turns, a measured coupling is an average, and can be far smaller.", "The remaining notes are on the crystal's structure and ground state.", "The gap in r²SCAN is typically 20 to 30% too narrow, by our tests.", "With spin–orbit coupling a gap in r²SCAN is usually too narrow, so it needn't be nearer the real one than the gap without."], "caution": "Some of these results are doubtful; see the notes after them.", "values": {"sites": {"Tl": {"Vzz_1e21_V_per_m2": -3.65, "asymmetry": 0.56}, "Zn": {"Vzz_1e21_V_per_m2": -3.06, "asymmetry": 0.6, "Vzz_axis": "towards a neighbouring O", "isotope": "67Zn", "quadrupole_coupling_size_MHz": 9.03, "highest_NQR_line_MHz": 2.55}, "H1": {"Vzz_1e21_V_per_m2": 3.34, "asymmetry": 0.1, "isotope": "2H", "quadrupole_coupling_size_MHz": 0.23, "highest_NQR_line_MHz": 0.179}, "H2": {"Vzz_1e21_V_per_m2": 3.17, "asymmetry": 0.11, "isotope": "2H", "quadrupole_coupling_size_MHz": 0.219, "highest_NQR_line_MHz": 0.17}, "H3": {"Vzz_1e21_V_per_m2": 3.47, "asymmetry": 0.11, "isotope": "2H", "quadrupole_coupling_size_MHz": 0.24, "highest_NQR_line_MHz": 0.187}, "H4": {"Vzz_1e21_V_per_m2": 3.32, "asymmetry": 0.12, "isotope": "2H", "quadrupole_coupling_size_MHz": 0.23, "highest_NQR_line_MHz": 0.179}, "H5": {"Vzz_1e21_V_per_m2": 3.23, "asymmetry": 0.13, "isotope": "2H", "quadrupole_coupling_size_MHz": 0.223, "highest_NQR_line_MHz": 0.175}, "H6": {"Vzz_1e21_V_per_m2": 3.41, "asymmetry": 0.12, "isotope": "2H", "quadrupole_coupling_size_MHz": 0.235, "highest_NQR_line_MHz": 0.184}, "S": {"Vzz_1e21_V_per_m2": -0.72, "asymmetry": 0.69, "isotope": "33S", "quadrupole_coupling_size_MHz": 1.21, "highest_NQR_line_MHz": 0.651}, "O1": {"Vzz_1e21_V_per_m2": -12.0, "asymmetry": 0.81, "isotope": "17O", "quadrupole_coupling_size_MHz": 7.45, "highest_NQR_line_MHz": 2.03}, "O2": {"Vzz_1e21_V_per_m2": 13.6, "asymmetry": 0.05, "isotope": "17O", "quadrupole_coupling_size_MHz": 8.42, "highest_NQR_line_MHz": 2.52}, "O3": {"Vzz_1e21_V_per_m2": -12.5, "asymmetry": 0.81, "isotope": "17O", "quadrupole_coupling_size_MHz": 7.77, "highest_NQR_line_MHz": 2.12}, "O4": {"Vzz_1e21_V_per_m2": 13.3, "asymmetry": 0.07, "isotope": "17O", "quadrupole_coupling_size_MHz": 8.25, "highest_NQR_line_MHz": 2.47}, "O5": {"Vzz_1e21_V_per_m2": -12.9, "asymmetry": 0.68, "isotope": "17O", "quadrupole_coupling_size_MHz": 7.96, "highest_NQR_line_MHz": 2.22}, "O6": {"Vzz_1e21_V_per_m2": 13.4, "asymmetry": 0.06, "isotope": "17O", "quadrupole_coupling_size_MHz": 8.29, "highest_NQR_line_MHz": 2.49}, "O7": {"Vzz_1e21_V_per_m2": 13.2, "asymmetry": 0.06, "isotope": "17O", "quadrupole_coupling_size_MHz": 8.18, "highest_NQR_line_MHz": 2.45}}}, "structure": {"cell": {"a": 6.227, "b": 12.331, "c": 9.133, "beta": 105.96}, "sites": [["Tl", "4e", 0.3492, 0.1498, 0.6334], ["Zn", "2a", 0, 0, 0], ["H", "4e", 0.0048, 0.6886, 0.6472], ["H", "4e", 0.0711, 0.5982, 0.7729], ["H", "4e", 0.0917, 0.1253, 0.2483], ["H", "4e", 0.3209, 0.0925, 0.216], ["H", "4e", 0.3219, 0.6441, 0.5254], ["H", "4e", 0.3392, 0.5585, 0.4036], ["S", "4e", 0.2661, 0.6345, 0.0929], ["O", "4e", 0.0274, 0.1136, 0.8295], ["O", "4e", 0.0526, 0.6734, 0.1179], ["O", "4e", 0.1646, 0.1122, 0.1677], ["O", "4e", 0.2226, 0.5673, 0.9539], ["O", "4e", 0.3002, 0.5666, 0.4999], ["O", "4e", 0.3889, 0.5671, 0.225], ["O", "4e", 0.4077, 0.7289, 0.0805]], "relaxed_in": "r²SCAN", "starting_structure": "a calculated one from the Materials Project"}, "ground_state": {"method": "r²SCAN", "program": "dft", "energy_above_hull_meV_per_atom": 0, "magnetic_order": "none"}, "notes_on_the_results": {"notes": ["Where the asymmetry is near 1, Vzz's sign and axis say little.", "The remaining notes are on the crystal's structure and ground state.", "The ground state's band edges weren't searched for again with spin–orbit coupling, so its gap with that may be too wide."]}, "run_times": {"this_property": ["r²SCAN single point with electric field gradients (62 atoms, 60 k-points): 22 s on 16 vCPUs (AMD EPYC)."]}}